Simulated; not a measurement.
{"formula": "Cu2ZnSnSe4", "space_group": "I-42m", "property": "the optical frequencies, with the atoms that move in each", "method": {"name": "lattice dynamics at Γ, starting from the crystal as relaxed in RPBE", "program": "our DFT code", "run_in": "RPBE", "as_run": ["Our DFT code calculated the vibrations at Γ by perturbation theory in RPBE, for the relaxed crystal."], "in_general": "The harmonic frequencies at the zone centre of the primitive cell are calculated in the ground state's own method and magnetic order, for a metal or an insulator. They leave out the longitudinal shift, anharmonicity and the rest of the zone, so they can't show that a crystal is stable. Against 15 or more crystals' measurements, r²SCAN's and HSE06's highest frequency was typically 2 or 3% off, more if soft. Our DFT code gives the force constants, or VASP the forces on displaced atoms, from which our own scripts take them. The scripts impose the crystal's symmetry and the acoustic sum rule, and find the modes."}, "notes": ["Our DFT code calculated the vibrations at Γ by perturbation theory in RPBE, for the relaxed crystal."], "values": {"lowest_optical_vibration_at_Γ_in_cm⁻¹": 58, "highest_vibration_at_Γ_without_the_longitudinal_shift_in_cm⁻¹": 206}, "structure": {"cell": {"a": 5.838, "c": 11.675}, "sites": [["Cu", "4d", 0, 0.5, 0.25], ["Zn", "2a", 0, 0, 0], ["Sn", "2b", 0, 0, 0.5], ["Se", "8i", 0.242, 0.242, 0.1345]], "relaxed_in": "RPBE", "starting_structure": "a calculated one from the Materials Project"}, "notes_on_the_results": {"notes": ["Optical vibrations at Γ in cm⁻¹, each with the element that has the largest share of its kinetic energy: 58 (×2, 37% Cu), 59 (78% Cu), 75 (36% Zn), 80 (×2, 37% Cu), 129 (79% Cu), 134 (×2, 58% Cu), 155 (100% Se), 155 (100% Se), 157 (×2, 51% Se), 166 (100% Se), 168 (×2, 66% Se), 178 (78% Se), 191 (56% Se), 194 (×2, 59% Se), 206 (50% Se).", "Each element's frequency in cm⁻¹, if one of its atoms moved in every primitive cell, all in step, with the other atoms held, as a root mean square over sites and directions: Cu 112, Zn 131, Sn 140 and Se 148. The root mean square of all the frequencies at Γ, with the three acoustic ones as zero, is 137 cm⁻¹."], "on_the_method": {"caveats": ["This is the stannite ordering. Neutron studies find the kesterite ordering, with Cu and Zn partly mixed."]}}, "run_times": {"this_calculation": ["Our DFT code, RPBE DFPT Γ-point phonons with their ground state (8 atoms, 432 k-points): 2.5 min on 16 vCPUs (AMD EPYC)."]}}